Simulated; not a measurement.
{"formula": "Mg2Rh5SnSi2", "space_group": "P4/mbm", "property": "electric field gradients and quadrupole couplings", "method": {"name": "r²SCAN", "program": "dft", "known_error": "In our tests on 74 crystals, 83 quadrupole couplings of various elements lay typically 10% from the measured ones, and within 25% four times in five, though small ones can be far off."}, "notes": ["The gradients are for atoms at rest. Vzz is the tensor's principal value of largest size. A coupling is the size of eQVzz/h, for the isotope's tabulated quadrupole moment Q (Stone, IAEA, INDC(NDS)-0833, 2021). A site's number counts its element's sites in the structure's order.", "Spin–orbit coupling is left out, which can move the gradients at and beside Sn. In our tests it moved some heavy elements' by next to nothing, and Bi's in Bi₂Se₃ by over half."], "caution": "Some of these results are doubtful; see the notes after them.", "structure": {"cell": {"a": 9.524, "c": 3.366}, "sites": [["Mg", "4g", 0.1721, 0.6721, 0], ["Rh", "2c", 0, 0.5, 0.5], ["Rh", "8j", 0.0743, 0.211, 0.5], ["Sn", "2a", 0, 0, 0], ["Si", "4g", 0.3737, 0.8737, 0]], "relaxed_in": "r²SCAN", "starting_structure": "a calculated one from the Alexandria database"}, "values": {"sites": {"Mg": {"Vzz_1e21_V_per_m2": 0.83, "asymmetry": 0.63, "Vzz_axis": "at right angles to c", "isotope": "25Mg", "quadrupole_coupling_size_MHz": 4.0, "highest_NQR_line_MHz": 1.12}, "Rh1": {"Vzz_1e21_V_per_m2": 5.68, "asymmetry": 0.68}, "Rh2": {"Vzz_1e21_V_per_m2": 5.09, "asymmetry": 0.4}, "Sn": {"Vzz_1e21_V_per_m2": 5.74, "asymmetry": 0.0}, "Si": {"Vzz_1e21_V_per_m2": -2.94, "asymmetry": 0.33}}}, "ground_state": {"method": "r²SCAN", "program": "dft", "energy_above_hull_meV_per_atom": 12, "magnetic_order": "none"}, "notes_on_the_results": {"notes": ["At Rh1, Rh2, Sn and Si, a coarser mesh of k-points may change the gradient by up to a quarter, or by 0.04 × 10²¹ V/m² where it is small."]}, "run_times": {"this_property": ["r²SCAN single point with electric field gradients, 2 runs (20 atoms): 16 s (600 k-points) and 30 s (288 k-points) on 16 vCPUs."]}}